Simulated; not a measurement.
{"formula": "La4Ni3Ge8", "space_group": "Pmm2", "property": "relaxed structure and formation energy", "method": {"name": "r²SCAN", "program": "dft", "known_error": "On alloys and other crystals with few anions or none in our tests, it missed measured formation enthalpies by 0.05 eV per atom and volumes by 1.5% on average. Its competing phases and elements may have used any of our builds. Put on one zero, their energies agreed within 0.13 meV per atom in nine of ten, but about one magnetic run in fifty ended in another state."}, "notes": ["A learned potential took the relaxation's first steps, and DFT finished it. No distortion of lower symmetry was looked for, except any that an order of spins or orbitals brings, so the crystal may be unstable against one.", "The hull is built from a list of measured and predicted phases of these elements, in the same method. Most of those were relaxed by a learned potential and then loosely by DFT, which in a few left the potential's cell as it was.", "In our tests the cohesive energies of 22 transition metals missed by 0.4 eV per atom on average, and a compound carries its elements' errors in proportion.", "The states at the Fermi level are averaged over about 0.1 eV.", "A label such as La1 counts that element's sites, in the structure's order.", "The formation energy is relative to double hcp La, ferromagnetic fcc Ni and diamond Ge.", "Our list of phases has no other structure of this formula, so none was compared."], "structure": {"cell": {"a": 4.197, "b": 4.304, "c": 17.017}, "sites": [["La", "1a", 0, 0, 0], ["La", "1b", 0, 0.5, 0.4961], ["La", "1c", 0.5, 0, 0.779], ["La", "1d", 0.5, 0.5, 0.2842], ["Ni", "1a", 0, 0, 0.2031], ["Ni", "1b", 0, 0.5, 0.7033], ["Ni", "1c", 0.5, 0, 0.57], ["Ge", "1a", 0, 0, 0.3434], ["Ge", "1a", 0, 0, 0.6374], ["Ge", "1b", 0, 0.5, 0.1356], ["Ge", "1b", 0, 0.5, 0.8428], ["Ge", "1c", 0.5, 0, 0.1372], ["Ge", "1c", 0.5, 0, 0.4309], ["Ge", "1d", 0.5, 0.5, 0.6371], ["Ge", "1d", 0.5, 0.5, 0.9303]], "relaxed_in": "r²SCAN", "before_relaxation": {"source": "a guess, made by putting other elements into another crystal's structure, and relaxing or resizing it with learned potentials", "space_group": "Pmm2", "cell": {"a": 4.208, "b": 4.295, "c": 17.005}, "sites": [["La", "1a", 0, 0, 0], ["La", "1b", 0, 0.5, 0.4965], ["La", "1c", 0.5, 0, 0.7788], ["La", "1d", 0.5, 0.5, 0.2845], ["Ni", "1a", 0, 0, 0.2037], ["Ni", "1b", 0, 0.5, 0.7035], ["Ni", "1c", 0.5, 0, 0.5697], ["Ge", "1a", 0, 0, 0.3439], ["Ge", "1a", 0, 0, 0.6371], ["Ge", "1b", 0, 0.5, 0.1362], ["Ge", "1b", 0, 0.5, 0.8427], ["Ge", "1c", 0.5, 0, 0.1376], ["Ge", "1c", 0.5, 0, 0.4311], ["Ge", "1d", 0.5, 0.5, 0.6369], ["Ge", "1d", 0.5, 0.5, 0.9298]]}}, "values": {"formation_energy_eV_per_atom": -0.783, "energy_above_hull_meV_per_atom": 17, "cohesive_energy_eV_per_atom": 4.83, "band_gap_eV": 0.0, "states_at_fermi_level_per_eV_per_atom": 0.41, "unenhanced_sommerfeld_coefficient_mJ_per_K2_per_mol_of_atoms": 0.97, "density_g_per_cm3": 7.09, "volume_Å3_per_atom": 20.49, "magnetic_order": "none", "dimensions_of_bonding": 3, "is_polar": true, "nearest_neighbours_Å": {"Ni–Ge": 2.37, "Ge–Ge": 2.57, "La–Ge": 3.14}, "neighbours": {"La1": "10 Ge at 3.14 to 3.43 Å", "La2, La3 and La4": "10 Ge at 3.17 to 3.37 Å and 4 Ni at 3.26 to 3.31 Å", "Ni1, Ni2 and Ni3": "5 Ge at 2.37 to 2.44 Å and 4 La at 3.26 to 3.31 Å", "Ge1, Ge4 and Ge6": "1 Ni at 2.37 to 2.39 Å, 2 Ge at 2.57 Å and 6 La at 3.17 to 3.43 Å", "Ge2 and Ge7": "4 Ni at 2.38 to 2.44 Å, 4 Ge at 3.01 Å and 4 La at 3.19 to 3.24 Å", "Ge3 and Ge5": "2 Ni at 2.38 to 2.44 Å (124° apart), 4 Ge at 3.01 Å and 4 La at 3.14 to 3.30 Å", "Ge8": "2 Ge at 2.57 Å (109° apart) and 6 La (4 at 3.23 and 2 at 3.35 Å)"}, "shortest_distances_of_other_pairs_Å": {"Ni–Ni": 3.77}, "lowest_mixture_of_other_formulas": [{"formula": "LaNiGe2", "space_group": "Cmcm", "share_of_atoms": 0.8, "formation_energy_eV_per_atom": -0.809, "structure_is_from": "the Materials Project"}, {"formula": "La6Ge11", "space_group": "P2_1/c", "share_of_atoms": 0.189, "formation_energy_eV_per_atom": -0.808, "structure_is_from": "the Materials Project"}, {"formula": "Ge", "share_of_atoms": 0.011}], "energy_above_that_mixture_meV_per_atom": 17}, "notes_on_the_results": {"notes": ["The relaxed crystal is itself among the listed phases, one built by analogy with a form of Tb₄Ni₃Ge₈.", "No lower state came from starting with parallel or opposed spins."]}, "run_times": {"relaxation_and_ground_state": ["The learned potential PET-OMat, first guess at the structure, which DFT may not use (15 atoms): 12 s on 4 vCPUs (AMD EPYC).", "r²SCAN single point, 3 runs (15 atoms): from 26 s (112 k-points, light settings) to 35 s (96 k-points, light settings) on 4 vCPUs (AMD EPYC), summing to 95 s.", "r²SCAN single point, 10 runs: from 17 s (15 atoms, 112 k-points, spin-polarised, light settings) to 37 s (30 atoms, 56 k-points, spin-polarised, light settings) on 16 vCPUs (AMD EPYC), summing to 4.1 min.", "r²SCAN relaxation (15 atoms, 140 k-points, 5 steps): 22 s on 16 vCPUs (AMD EPYC).", "r²SCAN single point with band energies (15 atoms, 160 k-points, bands at 170 k-points): 38 s on 16 vCPUs (AMD EPYC).", "Together these used 89 vCPU-minutes."]}}